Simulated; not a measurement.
{"formula": "Cu2CdGeSe2S2", "space_group": "Fmm2", "property": "point defect", "of": {"defect": "Se vacancy"}, "method": {"name": "r²SCAN supercell at one k-point, searched from several starting structures in PBEsol, corrected for its size, and set against HSE06's band edges", "program": "VASP 6.6.1, with our DFT code for the band edges and the permittivity, and pydefect 0.10.1 for the correction", "known_error": "Seven anion vacancies' levels were 0.6 eV from measured ones on average; formation energies were 0.5 eV off for Schottky and Frenkel pairs, nearly all in halides, and a like calculation of neutral oxygen vacancies was 0.8 eV off."}, "notes": ["The remaining notes are on the crystal's structure and ground state.", "r²SCAN puts Cu's and Ag's filled d levels too high, so such a compound's gap is typically 0.6 to 1.1 eV too narrow, and can close."], "caution": "Some of these results are doubtful; see the notes after them.", "values": {"host_band_gap_eV": 1.22, "stable_charges": [0], "further_charges_may_be_stable": true, "transition_levels": [], "formation_energy_with_fermi_level_at_valence_band_top_eV": {"0": 1.31}, "formation_energy_with_fermi_level_in_mid_gap_eV": 1.31, "growth_for_these_energies": {"favours_the_defect": "most", "chemical_potentials_from_elements_at_0_K_eV": {"Se": -0.48}, "in_equilibrium_with": ["the phases into which the crystal would decompose, in its place", "elemental Ge", "solid GeSe₂ from the Materials Project"]}}, "structure": {"cell": {"a": 7.944, "b": 7.976, "c": 10.792}, "sites": [["Cu", "8b", 0.25, 0.25, 0], ["Cd", "4a", 0, 0, 0.228], ["Ge", "4a", 0, 0, 0.7329], ["Se", "8c", 0, 0.2324, 0.8714], ["S", "8d", 0.2248, 0, 0.6024]], "relaxed_in": "r²SCAN", "starting_structure": "a calculated one from the Open Quantum Materials Database"}, "ground_state": {"method": "r²SCAN", "program": "our DFT code", "energy_above_hull_meV_per_atom": 16, "magnetic_order": "none"}, "notes_on_the_results": {"notes": ["Charges from +2 to 0 were calculated, in a supercell of 48 atoms whose images lie 10.4 Å apart. There, at one mean-value k-point, away from Γ, VASP relaxed six defect structures with PBEsol, and then, with r²SCAN, the best at each charge that the defect held. A relaxation stops, often at its first step in the second functional, once it is predicted to gain under 4 meV more in the first or 8 meV in the second, and that gain is counted. One that runs out of steps may have up to 50 meV left. The size correction (after Kumagai and Oba) uses a static permittivity of 11.3 to 11.8 by axis, from our DFT code's perturbation theory with r²SCAN. That functional gives this crystal a direct gap of only 0.48 eV, so the permittivity is a rough one, from a coarse k-mesh that avoids the points of high symmetry.", "Aligned by the mean electrostatic potential, HSE06's valence-band top lies 0.59 eV below r²SCAN's, and its conduction-band bottom 0.14 eV above r²SCAN's, whose gap is 0.49 eV with the supercell's settings. Unless it is said below, a deep level stays put while those edges move, so its depth changes by that edge's shift.", "The defect is neutral at every Fermi level, with no level in the gap.", "At a charge of 0, its nearest Ge (at first 2.38 Å away) moves about 0.35 Å inwards, its 2 nearest Cu (at first 2.43 Å away) move about 0.5 Å outwards, and its nearest Cd (at first 2.64 Å away) moves about 0.5 Å inwards.", "These energies put the crystal 16 meV per atom above its competing phases of other formulas, which is within the functional's error, so it is taken as level with them, which narrows the chemical potentials' range or fixes them.", "No run was made at a negative charge, since the search stops where PBEsol shows no level of the defect's own for more electrons, so such a state isn't ruled out."]}, "run_times": {"this_property": ["Our DFT code, r²SCAN single point (8 atoms, 4×4×4 k-mesh): 10 s on 4 vCPUs (Intel Xeon).", "Our DFT code, HSE06 single point with band energies (8 atoms, 5×5×5 k-mesh, bands at 2 k-points): 1.7 min on 16 vCPUs (Intel Xeon).", "Our DFT code, r²SCAN single point with band energies (8 atoms, 5×5×5 k-mesh, bands at 4 k-points): 13 s on 4 vCPUs (Intel Xeon).", "Our DFT code, r²SCAN DFPT permittivity and Born charges with their ground state (8 atoms, 4×4×4 k-mesh): 14 min on 4 vCPUs (Intel Xeon).", "Our DFT code, r²SCAN DFPT Γ-point phonons with their ground state (8 atoms, 4×4×4 k-mesh): 67 s on 16 vCPUs (Intel Xeon).", "pydefect, finite-size charge corrections, 3 runs: 2 to 3 s each on 4 vCPUs, summing to 7 s.", "Its runs, timed or not, include those on the perfect crystal, and any on an element, but not those behind its hull of competing phases."]}}